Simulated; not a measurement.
{"series": "A free film of rutile (P4₂/mnm) SnO2 with (101) faces, at its crystal's own lattice, bare", "what_changes": "the thickness", "about": "These values are gathered from the members' own records, and the series may have further members that aren't given here. A pair of members is compared in the methods that have both. The methods disagree on it if two put it in opposite orders, each by more than any stated margin, and it's otherwise too close to tell if one is within that margin. Signs are counted likewise. A percentage is null where the mean size is within the margin. Agreement between methods doesn't show that they're right.", "quantities": [{"quantity": "the mean surface energy of its two faces, in J/m²", "methods_and_checks": ["Single points, in VASP unless another code is named, on r²SCAN+rVV10 structures that the learned potential PET-MAD searched, at 0 K with static nuclei. One-shot HSE06 is HSE06's energy and levels on r²SCAN+rVV10's orbitals, without self-consistency. r²SCAN+rVV10's bare surface energies, as means over Wulff shapes, against 17 measured on oxides, nearly all by calorimetry on powders: 28% off on average (our mark is 25%), and 7 are too large in size; the changes between them are 79% off (mark 50%), and 37 of 49 go the right way. This missed our marks. The measurements disagree too: monoclinic ZrO2 has 3.45 J/m² by its heat of solution (Radha et al., 2009), and 1.93 by that of adsorbing water (Drazin and Castro, 2015). r²SCAN+rVV10's shifts of the outer atoms, against 18 from diffraction on TiO2, Al2O3, MgO and ZnO: 64% off on average (our mark is 40%), and 12 are too large in size; 16 of 18 have the right sign. This missed our marks. A search with twice the effort, from another seed, found a lower form, by over 0.02 J/m², in 0 of 40 bare films that keep their phase. The largest gain was 0.00 J/m², or 0% of their mean surface energy. The records give the forms so found, but a film with no such start may have missed as much."], "members": [{"member": "2 layers", "r²SCAN+rVV10": 1.807, "r²SCAN": 1.613, "PBEsol": 1.445, "LDA": 1.684, "one-shot HSE06": 1.52, "HSE06": 1.504}, {"member": "3 layers", "r²SCAN+rVV10": 1.938, "r²SCAN": 1.735, "PBEsol": 1.571, "LDA": 1.811, "one-shot HSE06": 1.656, "HSE06": 1.639, "PBEsol in Quantum ESPRESSO": 1.573}, {"member": "4 layers", "r²SCAN+rVV10": 1.924, "r²SCAN": 1.717, "PBEsol": 1.55, "LDA": 1.793, "one-shot HSE06": 1.634}, {"member": "5 layers", "r²SCAN+rVV10": 1.933, "r²SCAN": 1.725, "PBEsol": 1.559, "LDA": 1.802, "one-shot HSE06": 1.642}, {"member": "6 layers", "r²SCAN+rVV10": 1.932, "r²SCAN": 1.723, "PBEsol": 1.557, "LDA": 1.8, "one-shot HSE06": 1.64}, {"member": "7 layers", "r²SCAN+rVV10": 1.932, "r²SCAN": 1.723, "PBEsol": 1.556, "LDA": 1.801, "one-shot HSE06": 1.64}, {"member": "10 layers", "r²SCAN+rVV10": 1.932, "r²SCAN": 1.722, "PBEsol": 1.555, "LDA": 1.8, "one-shot HSE06": 1.636}], "agreement": {"margin": 0.02, "all methods": {"on_each_member's_sign": {"agree": 7, "disagree": 0}, "on_each_pair's_order": {"agree": 6, "disagree": 0, "too_close_to_tell": 15}}, "r²SCAN against r²SCAN+rVV10": {"on_each_member's_sign": {"agree": 7, "disagree": 0}, "on_each_pair's_order": {"agree": 6, "disagree": 0, "too_close_to_tell": 15}, "mean_difference": -0.206, "mean_absolute_difference_as_percent_of_the_mean_size": 10.7, "mean_absolute_difference_in_changes_between_members_as_percent_of_their_mean_size": 15.1}, "PBEsol against r²SCAN+rVV10": {"on_each_member's_sign": {"agree": 7, "disagree": 0}, "on_each_pair's_order": {"agree": 6, "disagree": 0, "too_close_to_tell": 15}, "mean_difference": -0.372, "mean_absolute_difference_as_percent_of_the_mean_size": 19.4, "mean_absolute_difference_in_changes_between_members_as_percent_of_their_mean_size": 15.6}, "LDA against r²SCAN+rVV10": {"on_each_member's_sign": {"agree": 7, "disagree": 0}, "on_each_pair's_order": {"agree": 6, "disagree": 0, "too_close_to_tell": 15}, "mean_difference": -0.13, "mean_absolute_difference_as_percent_of_the_mean_size": 6.8, "mean_absolute_difference_in_changes_between_members_as_percent_of_their_mean_size": 9.0}, "one-shot HSE06 against r²SCAN+rVV10": {"on_each_member's_sign": {"agree": 7, "disagree": 0}, "on_each_pair's_order": {"agree": 6, "disagree": 0, "too_close_to_tell": 15}, "mean_difference": -0.29, "mean_absolute_difference_as_percent_of_the_mean_size": 15.2, "mean_absolute_difference_in_changes_between_members_as_percent_of_their_mean_size": 13.1}, "HSE06 against r²SCAN+rVV10": {"on_each_member's_sign": {"agree": 2, "disagree": 0}, "on_each_pair's_order": {"agree": 1, "disagree": 0}, "mean_difference": -0.301, "mean_absolute_difference_as_percent_of_the_mean_size": 16.1, "mean_absolute_difference_in_changes_between_members_as_percent_of_their_mean_size": 3.1}}}, {"quantity": "the film's energy over the compound's usual crystal, in meV per cation", "methods_and_checks": ["Single points, in VASP unless another code is named, on r²SCAN+rVV10 structures that the learned potential PET-MAD searched, at 0 K with static nuclei. One-shot HSE06 is HSE06's energy and levels on r²SCAN+rVV10's orbitals, without self-consistency. r²SCAN+rVV10's bare surface energies, as means over Wulff shapes, against 17 measured on oxides, nearly all by calorimetry on powders: 28% off on average (our mark is 25%), and 7 are too large in size; the changes between them are 79% off (mark 50%), and 37 of 49 go the right way. This missed our marks. The measurements disagree too: monoclinic ZrO2 has 3.45 J/m² by its heat of solution (Radha et al., 2009), and 1.93 by that of adsorbing water (Drazin and Castro, 2015). r²SCAN+rVV10's shifts of the outer atoms, against 18 from diffraction on TiO2, Al2O3, MgO and ZnO: 64% off on average (our mark is 40%), and 12 are too large in size; 16 of 18 have the right sign. This missed our marks. A search with twice the effort, from another seed, found a lower form, by over 0.02 J/m², in 0 of 40 bare films that keep their phase. The largest gain was 0.00 J/m², or 0% of their mean surface energy. The records give the forms so found, but a film with no such start may have missed as much."], "members": [{"member": "2 layers", "r²SCAN+rVV10": 1532.8, "r²SCAN": 1368.1, "PBEsol": 1225.8, "LDA": 1429.0, "one-shot HSE06": 1289.2, "HSE06": 1276.1}, {"member": "3 layers", "r²SCAN+rVV10": 1096.1, "r²SCAN": 981.4, "PBEsol": 888.6, "LDA": 1024.3, "one-shot HSE06": 936.6, "HSE06": 926.8}, {"member": "4 layers", "r²SCAN+rVV10": 816.0, "r²SCAN": 728.5, "PBEsol": 657.7, "LDA": 760.8, "one-shot HSE06": 693.2}, {"member": "5 layers", "r²SCAN+rVV10": 655.9, "r²SCAN": 585.4, "PBEsol": 529.0, "LDA": 611.4, "one-shot HSE06": 557.1}, {"member": "6 layers", "r²SCAN+rVV10": 546.3, "r²SCAN": 487.3, "PBEsol": 440.2, "LDA": 509.2, "one-shot HSE06": 463.9}, {"member": "7 layers", "r²SCAN+rVV10": 468.4, "r²SCAN": 417.6, "PBEsol": 377.2, "LDA": 436.6, "one-shot HSE06": 397.6}, {"member": "10 layers", "r²SCAN+rVV10": 327.7, "r²SCAN": 292.1, "PBEsol": 263.8, "LDA": 305.4, "one-shot HSE06": 277.6}], "agreement": {"margin": 3.0, "all methods": {"on_each_member's_sign": {"agree": 7, "disagree": 0}, "on_each_pair's_order": {"agree": 21, "disagree": 0}}, "r²SCAN against r²SCAN+rVV10": {"on_each_member's_sign": {"agree": 7, "disagree": 0}, "on_each_pair's_order": {"agree": 21, "disagree": 0}, "mean_difference": -83.3, "mean_absolute_difference_as_percent_of_the_mean_size": 10.7, "mean_absolute_difference_in_changes_between_members_as_percent_of_their_mean_size": 10.6}, "PBEsol against r²SCAN+rVV10": {"on_each_member's_sign": {"agree": 7, "disagree": 0}, "on_each_pair's_order": {"agree": 21, "disagree": 0}, "mean_difference": -152.0, "mean_absolute_difference_as_percent_of_the_mean_size": 19.5, "mean_absolute_difference_in_changes_between_members_as_percent_of_their_mean_size": 19.7}, "LDA against r²SCAN+rVV10": {"on_each_member's_sign": {"agree": 7, "disagree": 0}, "on_each_pair's_order": {"agree": 21, "disagree": 0}, "mean_difference": -52.4, "mean_absolute_difference_as_percent_of_the_mean_size": 6.7, "mean_absolute_difference_in_changes_between_members_as_percent_of_their_mean_size": 6.7}, "one-shot HSE06 against r²SCAN+rVV10": {"on_each_member's_sign": {"agree": 7, "disagree": 0}, "on_each_pair's_order": {"agree": 21, "disagree": 0}, "mean_difference": -118.0, "mean_absolute_difference_as_percent_of_the_mean_size": 15.2, "mean_absolute_difference_in_changes_between_members_as_percent_of_their_mean_size": 15.5}, "HSE06 against r²SCAN+rVV10": {"on_each_member's_sign": {"agree": 2, "disagree": 0}, "on_each_pair's_order": {"agree": 1, "disagree": 0}, "mean_difference": -213.0, "mean_absolute_difference_as_percent_of_the_mean_size": 16.2, "mean_absolute_difference_in_changes_between_members_as_percent_of_their_mean_size": 20.0}}}, {"quantity": "the film's gap, in eV", "methods_and_checks": ["Single points, in VASP unless another code is named, on r²SCAN+rVV10 structures that the learned potential PET-MAD searched, at 0 K with static nuclei. One-shot HSE06 is HSE06's energy and levels on r²SCAN+rVV10's orbitals, without self-consistency. The crystals' ionisation energies in HSE06, one-shot or self-consistent, against 9 from photoemission on oxides and GaN: 7% off on average (our mark is 10%), and 3 are too large in size; the changes between them are 71% off (mark 50%), and 24 of 27 go the right way. This missed our marks. A search with twice the effort, from another seed, found a lower form, by over 0.02 J/m², in 0 of 40 bare films that keep their phase. The largest gain was 0.00 J/m², or 0% of their mean surface energy. The records give the forms so found, but a film with no such start may have missed as much. One-shot gaps are wider than self-consistent ones by 10% in TiO2, 32% in CeO2, and within 5% of them in our other compounds that had both."], "members": [{"member": "2 layers", "r²SCAN+rVV10": 1.46, "one-shot HSE06": 2.47, "HSE06": 2.48}, {"member": "3 layers", "r²SCAN+rVV10": 1.29, "one-shot HSE06": 2.3, "HSE06": 2.3}, {"member": "4 layers", "r²SCAN+rVV10": 1.3, "one-shot HSE06": 2.32}, {"member": "5 layers", "r²SCAN+rVV10": 1.31, "one-shot HSE06": 2.34}, {"member": "6 layers", "r²SCAN+rVV10": 1.33, "one-shot HSE06": 2.37}, {"member": "7 layers", "r²SCAN+rVV10": 1.35, "one-shot HSE06": 2.39}, {"member": "10 layers", "r²SCAN+rVV10": 1.37, "one-shot HSE06": 2.42}], "agreement": {"margin": 0.05, "all methods": {"on_each_member's_sign": {"agree": 7, "disagree": 0}, "on_each_pair's_order": {"agree": 9, "disagree": 0, "too_close_to_tell": 12}}, "one-shot HSE06 against r²SCAN+rVV10": {"on_each_member's_sign": {"agree": 7, "disagree": 0}, "on_each_pair's_order": {"agree": 9, "disagree": 0, "too_close_to_tell": 12}, "mean_difference": 1.03, "mean_absolute_difference_as_percent_of_the_mean_size": 76.5, "mean_absolute_difference_in_changes_between_members_as_percent_of_their_mean_size": 29.0}, "HSE06 against r²SCAN+rVV10": {"on_each_member's_sign": {"agree": 2, "disagree": 0}, "on_each_pair's_order": {"agree": 1, "disagree": 0}, "mean_difference": 1.01, "mean_absolute_difference_as_percent_of_the_mean_size": 73.8, "mean_absolute_difference_in_changes_between_members_as_percent_of_their_mean_size": 5.9}}}, {"quantity": "the crystal's ionisation energy through the film's faces, as their mean, in eV", "methods_and_checks": ["Single points, in VASP unless another code is named, on r²SCAN+rVV10 structures that the learned potential PET-MAD searched, at 0 K with static nuclei. One-shot HSE06 is HSE06's energy and levels on r²SCAN+rVV10's orbitals, without self-consistency. The crystals' ionisation energies in HSE06, one-shot or self-consistent, against 9 from photoemission on oxides and GaN: 7% off on average (our mark is 10%), and 3 are too large in size; the changes between them are 71% off (mark 50%), and 24 of 27 go the right way. This missed our marks. A search with twice the effort, from another seed, found a lower form, by over 0.02 J/m², in 0 of 40 bare films that keep their phase. The largest gain was 0.00 J/m², or 0% of their mean surface energy. The records give the forms so found, but a film with no such start may have missed as much. One-shot gaps are wider than self-consistent ones by 10% in TiO2, 32% in CeO2, and within 5% of them in our other compounds that had both."], "members": [{"member": "2 layers", "r²SCAN+rVV10": 7.93, "one-shot HSE06": 8.78, "HSE06": 8.79}, {"member": "3 layers", "r²SCAN+rVV10": 7.92, "one-shot HSE06": 8.79, "HSE06": 8.75}, {"member": "4 layers", "r²SCAN+rVV10": 7.89, "one-shot HSE06": 8.76}, {"member": "5 layers", "r²SCAN+rVV10": 7.8, "one-shot HSE06": 8.67}, {"member": "6 layers", "r²SCAN+rVV10": 7.79, "one-shot HSE06": 8.66}, {"member": "7 layers", "r²SCAN+rVV10": 7.79, "one-shot HSE06": 8.66}, {"member": "10 layers", "r²SCAN+rVV10": 7.79, "one-shot HSE06": 8.66}], "agreement": {"margin": 0.05, "all methods": {"on_each_member's_sign": {"agree": 7, "disagree": 0}, "on_each_pair's_order": {"agree": 12, "disagree": 0, "too_close_to_tell": 9}}, "one-shot HSE06 against r²SCAN+rVV10": {"on_each_member's_sign": {"agree": 7, "disagree": 0}, "on_each_pair's_order": {"agree": 12, "disagree": 0, "too_close_to_tell": 9}, "mean_difference": 0.867, "mean_absolute_difference_as_percent_of_the_mean_size": 11.1, "mean_absolute_difference_in_changes_between_members_as_percent_of_their_mean_size": 7.7}, "HSE06 against r²SCAN+rVV10": {"on_each_member's_sign": {"agree": 2, "disagree": 0}, "on_each_pair's_order": {"agree": 0, "disagree": 0, "too_close_to_tell": 1}, "mean_difference": 0.845, "mean_absolute_difference_as_percent_of_the_mean_size": 10.7, "mean_absolute_difference_in_changes_between_members_as_percent_of_their_mean_size": null}}}, {"quantity": "the mean surface stress, in N/m", "methods_and_checks": ["Single points, in VASP unless another code is named, on r²SCAN+rVV10 structures that the learned potential PET-MAD searched, at 0 K with static nuclei. One-shot HSE06 is HSE06's energy and levels on r²SCAN+rVV10's orbitals, without self-consistency. It hasn't been checked against measurements. A search with twice the effort, from another seed, found a lower form, by over 0.02 J/m², in 0 of 40 bare films that keep their phase. The largest gain was 0.00 J/m², or 0% of their mean surface energy. The records give the forms so found, but a film with no such start may have missed as much."], "members": [{"member": "2 layers", "r²SCAN+rVV10": 2.48}, {"member": "3 layers", "r²SCAN+rVV10": 2.98}, {"member": "4 layers", "r²SCAN+rVV10": 2.97}, {"member": "5 layers", "r²SCAN+rVV10": 2.99}, {"member": "6 layers", "r²SCAN+rVV10": 3.18}, {"member": "7 layers", "r²SCAN+rVV10": 3.06}, {"member": "10 layers", "r²SCAN+rVV10": 3.12}]}]}